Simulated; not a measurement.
{"formula": "AgAuIn2O4", "space_group": "P-6m2", "property": "electronic permittivity and Born charges", "method": {"name": "HSE06 perturbation theory, with the ions held, on the structure from r²SCAN", "program": "dft", "known_error": "In our tests of HSE06 on 19 crystals without moments, the electronic permittivity was typically 2% from the measured one, and at worst 35% too low."}, "notes": ["HSE06, or a U, can also open a gap in a crystal that is really a metal, and an insulator's response then doesn't apply to it.", "The indices and the reflectance, at normal incidence, hold well below the gap and above the vibrations, and the polarisability is by Clausius and Mossotti's relation. A single permittivity is a mean over directions, and the single index and the reflectance follow from the mean electronic permittivity. The principal indices are listed lowest first, and the birefringence is their spread.", "Tensors have x along a and y in the plane of a and b, and a Born tensor is that of the atom at its site's listed position, with a row for each direction of the field. An element's sites are numbered in the structure's order.", "The structure's stability wasn't tested in HSE06.", "The remaining notes are on the crystal's structure and ground state.", "r²SCAN puts Cu's and Ag's filled d levels too high, so such a compound's gap is typically 0.8 to 1.5 eV too narrow, and can close."], "caution": "Some of these results are doubtful; see the notes after them.", "values": {"electronic_permittivity": 4.98, "refractive_index": 2.23, "principal_refractive_indices": [2.143, 2.276, 2.276], "birefringence": 0.133, "reflectance_below_the_gap": 0.145, "electronic_polarisability_Å3_per_formula_unit": 16.1, "electronic_permittivity_tensor": [[5.18, 0, 0], [0, 5.18, 0], [0, 0, 4.59]], "born_charges_e": [{"site": "Ag", "mean": 1.02, "tensor": [[0.51, 0, 0], [0, 0.51, 0], [0, 0, 2.04]]}, {"site": "Au", "mean": 0.83, "tensor": [[0.21, 0, 0], [0, 0.21, 0], [0, 0, 2.06]]}, {"site": "In", "mean": 3.33, "tensor": [[3.53, 0, 0], [0, 3.53, 0], [0, 0, 2.91]]}, {"site": "O1", "mean": -2.16, "tensor": [[-2.03, 0, 0], [0, -2.03, 0], [0, 0, -2.44]]}, {"site": "O2", "mean": -2.09, "tensor": [[-1.87, 0, 0], [0, -1.87, 0], [0, 0, -2.52]]}]}, "structure": {"cell": {"a": 3.301, "c": 12.506}, "sites": [["Ag", "1a", 0, 0, 0], ["Au", "1d", "1/3", "2/3", 0.5], ["In", "2i", "2/3", "1/3", 0.2519], ["O", "2g", 0, 0, 0.1667], ["O", "2h", "1/3", "2/3", 0.336]], "relaxed_in": "r²SCAN", "starting_structure": "a calculated one from the Open Quantum Materials Database"}, "ground_state": {"method": "r²SCAN", "program": "dft", "energy_above_hull_meV_per_atom": 19, "magnetic_order": "none"}, "notes_on_the_results": {"notes": ["The crystal has no gap in r²SCAN, and a separate run found one of 0.73 eV in HSE06. Band gap in HSE06, with spin–orbit coupling: 0.59 eV, against 0.73 eV without it. With it the least direct gap is 1.94 eV.", "Where the gap without exact exchange is narrow or closed, as it is here, HSE06's electronic permittivity can be far off."]}, "run_times": {"this_property": ["HSE06 single point (8 atoms, 98 k-points): 16 s on 16 vCPUs (Intel Xeon).", "HSE06 DFPT permittivity and Born charges with their ground state (8 atoms, 98 k-points, further k-points of its own for the field's response): 2.1 min on 16 vCPUs (Intel Xeon).", "Together these used 39 vCPU-minutes."]}}